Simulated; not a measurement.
{"formula": "CaPdAl11", "space_group": "C2/m", "property": "optical response and colour of a metal", "method": {"name": "r²SCAN", "program": "dft", "known_error": "In our tests on 21 metals, its reflectance near 633 nm missed the measured one by 4 percentage points in the median, but by 19 to 28 in copper, TiN and AuAl₂, and in an earlier test by 38 in VN."}, "notes": ["The spectrum is that of independent particles, without local fields or spin–orbit coupling. The free electrons' damping isn't calculated, but taken as 0.1 eV. The transitions between bands are smeared by 0.1 eV, and their lifetimes, which would smooth peaks and dips, are left out.", "A reflectance is a flat surface's at normal incidence, and the colour is that of its mirror reflection in daylight. They and ε are means over polarisations. The film is free-standing and has that mean ε, and the sunlight is AM1.5G. The sphere is far smaller than the wavelength, and a value for a range is a mean over photon energy.", "The lowest plasmon is taken as the first energy at which ε₁ rises through zero with an ε₂ under 2, or under 5 if that zero is sharp. The strongest peak of energy loss can lie far higher. Over 8 eV ε₁ often grazes zero, so the plasmon can be many eV wide, and another zero could have counted. Its energy hasn't been tested against measurement."], "structure": {"cell": {"a": 5.196, "b": 12.772, "c": 7.188, "beta": 110.18}, "sites": [["Ca", "2a", 0, 0, 0], ["Pd", "2d", 0, 0.5, 0.5], ["Al", "2c", 0, 0, 0.5], ["Al", "4e", 0.25, 0.25, 0], ["Al", "8j", 0.1096, 0.3902, 0.2259], ["Al", "8j", 0.1736, 0.1773, 0.3553]], "relaxed_in": "r²SCAN", "starting_structure": "a calculated one from the Alexandria database"}, "values": {"unscreened_plasma_energy_of_free_electrons_eV": 6.28, "least_unscreened_plasma_energy_over_polarisations_eV": 5.0, "polarisation_of_plasmon_and_onset": "in the direction in which the crystal conducts best", "lowest_plasmon_eV": 15.2, "interband_onset_eV": null, "reflectance_percent": {"450 nm": 79, "550 nm": 78, "633 nm": 77, "650 nm": 78}, "permittivity_at_633_nm": {"ε1": -26, "ε2": 30}, "interband_ε2": {"0.5 eV": 177, "0.75 eV": 105, "1 eV": 72, "1.25 eV": 57, "1.5 eV": 44, "2 eV": 29, "3 eV": 12, "5 eV": 3.7}, "plasmonic_quality_−ε1/ε2_at_633_nm": 0.85, "colour_CIELAB": {"L*": 91, "a*": 0, "b*": -1, "C*": 1}, "sunlight_absorbed_by_an_opaque_piece_percent": 20, "daylight_through_a_10_nm_film_percent": 11, "width_of_hyperbolic_range_eV": 0.0, "absorption_of_a_small_sphere_in_water_um2_per_um3": {"400 to 700 nm": 6.7, "700 to 1350 nm": 1.8}, "mean_interband_ε2_from_800_to_2500_nm": 83}, "ground_state": {"method": "r²SCAN", "program": "dft", "energy_above_hull_meV_per_atom": 59, "magnetic_order": "none"}, "notes_on_the_results": {"notes": ["The free electrons' plasma energy is 6.28 eV (7.6 at 32° from c, 6.0 at 11° from a and 5.0 along b). The plasmon is given for light polarised in the direction in which the crystal conducts best. With the transitions between bands, the lowest plasmon lies at 15.20 eV, where that polarisation's ε₁ rises through zero and ε₂, with the free electrons' part, is 0.21.", "For light polarised in the direction in which the crystal conducts best, the ε₂ of the transitions between bands is already over 1 at 0.3 eV, the lowest energy that is looked at, so no onset is given. A clear window, in which it stays under 1 just above the plasmon, is looked for only where the plasmon lies under 5 eV.", "At 633 nm, by axis, ε is −34 + 23i nearly perpendicular to the ab plane, −25 + 34i at 5° from a and −18 + 34i along b. Depending on the polarisation, the reflectance runs from 72 to 84%, a contrast of 11 points by the unrounded values.", "The absorption of a small sphere of it in water has no strong, clear peak between 0.5 and 5 eV, but rises to 77 μm² per μm³ by 5 eV. The sphere's plasmon needs ε₁ near −3.5 and a small ε₂."]}, "run_times": {"this_property": ["r²SCAN single point with independent-particle optics (13 atoms, 324 k-points, 111 bands, k·p interpolation between the k-points): 41 s on 16 vCPUs (AMD EPYC)."]}}